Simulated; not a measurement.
{"formula": "TaIr2Cu", "space_group": "I4/mmm", "property": "optical response and colour of a metal", "method": {"name": "r²SCAN", "program": "dft", "known_error": "In our tests on 21 metals, its reflectance near 633 nm missed the measured one by 4 percentage points in the median, but by 19 to 28 in copper, TiN and AuAl₂, and in an earlier test by 38 in VN."}, "notes": ["The spectrum is that of independent particles, without local fields or spin–orbit coupling. The free electrons' damping isn't calculated, but taken as 0.1 eV. The transitions between bands are smeared by 0.1 eV, and their lifetimes, which would smooth peaks and dips, are left out.", "A reflectance is a flat surface's at normal incidence, and the colour is that of its mirror reflection in daylight. They and ε are means over polarisations. The film is free-standing and has that mean ε, and the sunlight is AM1.5G. The sphere is far smaller than the wavelength, and a value for a range is a mean over photon energy. The dip is the lowest clear local minimum from 390 to 750 nm, and its place is only rough.", "r²SCAN puts the filled d bands of Cu too high, so any transitions from them begin too low, in a true metal by some tenths of an eV.", "The lowest plasmon is taken as the first energy at which ε₁ rises through zero with an ε₂ under 2, or under 5 if that zero is sharp. The strongest peak of energy loss can lie far higher. Over 8 eV ε₁ often grazes zero, so the plasmon can be many eV wide, and another zero could have counted. Its energy hasn't been tested against measurement."], "values": {"unscreened_plasma_energy_of_free_electrons_eV": 5.76, "least_unscreened_plasma_energy_over_polarisations_eV": 4.78, "polarisation_of_plasmon_and_onset": "along c", "lowest_plasmon_eV": 15.87, "interband_onset_eV": null, "reflectance_percent": {"450 nm": 53, "550 nm": 45, "633 nm": 56, "650 nm": 58}, "permittivity_at_633_nm": {"ε1": 0.57, "ε2": 16}, "dip_in_reflectance": {"wavelength_nm": 540, "reflectance_percent": 45}, "interband_ε2": {"0.5 eV": 56, "0.75 eV": 36, "1 eV": 29, "1.25 eV": 28, "1.5 eV": 24, "2 eV": 15, "3 eV": 24, "5 eV": 15}, "colour_CIELAB": {"L*": 75, "a*": 7, "b*": -4, "C*": 8}, "sunlight_absorbed_by_an_opaque_piece_percent": 41, "daylight_through_a_10_nm_film_percent": 28, "width_of_hyperbolic_range_eV": 0.0, "absorption_of_a_small_sphere_in_water_um2_per_um3": {"400 to 700 nm": 10, "700 to 1350 nm": 4.6}, "mean_interband_ε2_from_800_to_2500_nm": 33}, "structure": {"cell": {"a": 4.009, "c": 7.19}, "sites": [["Ta", "2a", 0, 0, 0], ["Ir", "4d", 0, 0.5, 0.25], ["Cu", "2b", 0, 0, 0.5]], "relaxed_in": "r²SCAN", "starting_structure": "a calculated one from the Alexandria database"}, "ground_state": {"method": "r²SCAN", "program": "dft", "energy_above_hull_meV_per_atom": 44, "magnetic_order": "none"}, "notes_on_the_results": {"notes": ["The free electrons' plasma energy is 5.76 eV (4.8 across c and 7.3 along c). The plasmon is given for light polarised along c, where the crystal conducts best. That polarisation's ε₁ first rises through zero at 2.28 eV, but with an ε₂ of 11 that is too damped to count as a plasmon. The lowest zero that is sharp, or has little loss, is the plasmon at 15.87 eV.", "Up to 8 eV, the mean ε₂ of the transitions between bands has a local peak of 25 at 3.2 eV. For light polarised along c, the ε₂ of the transitions between bands is already over 1 at 0.3 eV, the lowest energy that is looked at, so no onset is given. A clear window, in which it stays under 1 just above the plasmon, is looked for only where the plasmon lies under 5 eV.", "At 633 nm, by axis, ε is 7.6 + 18i across c and −14 + 12i along c. Depending on the polarisation, it reflects 47% across c and 73% along c, a contrast of 26 points.", "Between 0.5 and 5 eV, a small sphere of it in water absorbs with its most prominent peak at 2.18 eV, where its cross-section for each volume is 13 μm² per μm³ and ε is −4.0 + 10i for the polarisation that absorbs most. By 5 eV that cross-section has risen further, to 36. The sphere's plasmon needs ε₁ near −3.5 and a small ε₂.", "From 1.16 eV to 2.27 eV, ε₁ is negative for one polarisation and positive for another, and that is the widest of several such stretches. But to count as hyperbolic it has to be larger in size than ε₂ in both, and no such range is 0.05 eV wide. Within that stretch it comes nearest at 2.11 eV, where ε is 11 + 16i across c and −6.9 + 10i along c."]}, "run_times": {"this_property": ["r²SCAN single point with independent-particle optics (4 atoms, 972 k-points, 486-point k-mesh for the optics, 68 bands, k·p interpolation between the k-points): 34 s on 4 vCPUs (AMD EPYC)."]}}